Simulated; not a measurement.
{"formula": "InAl2Cl8", "space_group": "C2/m", "property": "magnetic ground state among collinear orders", "method": {"name": "r²SCAN+rVV10", "program": "dft", "known_error": "On insulators without a U in our tests, it told rightly whether a magnet has a net moment or is an antiferromagnet in 124 of 135, missed measured ordered moments by 0.4 μB on average, and gave an order to 9 of 22 that really have none. Its competing phases and elements may have used any of our builds. Put on one zero, their energies agreed within 0.13 meV per atom in nine of ten, but about one magnetic run in fifty ended in another state."}, "notes": ["The moments are spins alone, and a site's is that within a sphere whose radius is about 0.4 of its atom's shortest bond.", "A label such as Cl1 counts that element's sites, in the structure's order."], "caution": "Some of these results are doubtful; see the notes after them.", "structure": {"cell": {"a": 12.873, "b": 7.592, "c": 6.265, "beta": 98.2}, "sites": [["In", "2a", 0, 0, 0], ["Al", "4i", 0.1904, 0, 0.6452], ["Cl", "4i", 0.1803, 0, 0.2962], ["Cl", "4i", 0.3504, 0, 0.7723], ["Cl", "8j", 0.1034, 0.2227, 0.7467]], "relaxed_in": "r²SCAN+rVV10", "starting_structure": "a calculated one from the Alexandria database"}, "values": {"magnetic_order": "antiferromagnetic", "kind_of_order_is_decided_in_this_method": true, "net_moment_μB_per_formula_unit": 0.0, "site_moments_μB": {"In": [0.33, -0.33], "Cl1": [0.05, -0.05], "Cl3": [0.05, -0.05]}, "list_of_orders": [{"order": "the ground state's order (spins opposed in all of the In–In pairs at 6.28 Å and all at 7.48 Å)", "energy_meV_per_magnetic_atom": -13.6}, {"order": "spins opposed in none of the In–In pairs at 6.28 Å and all at 7.48 Å", "energy_meV_per_magnetic_atom": -11.2}, {"order": "spins opposed in all of the In–In pairs at 6.28 Å and half at 7.48 Å", "energy_meV_per_magnetic_atom": -8.6}, {"order": "spins opposed in none of the In–In pairs at 6.28 Å and half at 7.48 Å", "energy_meV_per_magnetic_atom": -5.9}, {"order": "parallel spins", "energy_meV_per_magnetic_atom": 0}]}, "ground_state": {"method": "r²SCAN+rVV10", "program": "dft", "energy_above_hull_meV_per_atom": 102}, "notes_on_the_results": {"notes": ["By their coarse meshes of k-points, the list's energies can be several meV off.", "Spins are opposed in all of the In–In pairs at 6.26 Å and in all at 7.47 Å. With its spins parallel, the net moment is 1.00 μB per formula unit, which counts the spin outside the spheres too.", "This is the lowest state found from 11 collinear starts. The list's distances and energies, per In, are from rougher runs with fewer k-points, on the structure relaxed from parallel spins. With the two compared states relaxed and with the full k-points, this state lies 14.0 meV per In below parallel spins. The list leaves out further states, from −3.0 up.", "At its size, the gap in r²SCAN+rVV10 is typically 20 to 40% too narrow, by our tests, and can be under half the real one."]}}